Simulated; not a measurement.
{"formula": "SrCa5O6", "space_group": "C2/m", "property": "surface energy and band edges", "of": {"face": "(1 1 1)", "terminations": ["SrCaO2, with Ca2O2 at 1.08 Å beneath it as cut", "Ca2O2, with Ca2O2 at 1.11 Å beneath it as cut"]}, "method": {"name": "r²SCAN on a slab, with HSE06 for the band edges that are marked so", "program": "dft", "known_error": "In our tests on ten faces, ionisation energies were on average 0.4 eV off in HSE06 and 0.8 in r²SCAN, and up to 1.1 and 1.7 too low (MgO), and seven faces' affinities 0.3 and 0.4 eV off on average, and up to 0.9 and 1.2; the surface energy is untested."}, "notes": ["The band edges are the crystal's own, and leave out the face's states in the gap, which either side may hold.", "The cut breaks 18.9 Ca–O (2.35 to 2.45 Å) and 3.8 Sr–O (2.49 Å) bonds per nm², for the two new faces together.", "The slab's two sides differ, so its energy and stress are their means, and any pair of numbers is in the order of the terminations.", "The slab is bare and stoichiometric. A learned potential (PET-OMat) chose its cut and starting positions, from which r²SCAN relaxed it, with its middle held. A reconstruction may have been missed.", "The remaining notes are on the crystal's structure and ground state.", "The gap in r²SCAN is typically 20 to 30% too narrow, by our tests."], "caution": "Some of these results are doubtful; see the notes after them.", "structure": {"cell": {"a": 5.954, "b": 10.314, "c": 5.949, "beta": 109.48}, "sites": [["Sr", "2a", 0, 0, 0], ["Ca", "2d", 0, 0.5, 0.5], ["Ca", "4g", 0, 0.3334, 0], ["Ca", "4h", 0, 0.1683, 0.5], ["O", "4i", 0.2582, 0, 0.7435], ["O", "8j", 0.2433, 0.3281, 0.7462]], "relaxed_in": "r²SCAN", "starting_structure": "a calculated one from the Alexandria database", "slab": {"atoms": 72, "thickness_A": 19.6, "surface_cell": {"a": 5.95, "b": 9.09, "gamma": 77.4}}}, "values": {"mean_surface_energy_J_per_m2": 1.17, "ionisation_energy_eV": [3.98, 4.5], "electron_affinity_eV": [-0.13, 0.39], "ionisation_energy_hse06_eV": [4.6, 5.11], "electron_affinity_hse06_eV": [-0.6, -0.08], "filled_surface_states_above_valence_top_eV": 0.2, "empty_surface_states_below_conduction_bottom_eV": 0.91, "mean_tensile_surface_stress_averaged_over_directions_N_per_m": 0.8, "outer_atoms_move_out_from_slab_middle_A": [{"O": -0.14, "Sr": 0.07, "Ca": -0.1}, {"O": -0.1, "Ca": -0.09}]}, "ground_state": {"method": "r²SCAN", "program": "dft", "energy_above_hull_meV_per_atom": 19, "magnetic_order": "none"}, "notes_on_the_results": {"notes": ["The lowest of the face's empty states lies only 0.79 eV under the lower of the two vacuum levels. If it's on that side, it may reach well outside the face.", "Another cut of this face gives 1.21 J/m²."]}, "run_times": {"this_property": ["The learned potential PET-OMat, first guess at the structure, which DFT may not use (12 atoms): 18 s on 4 vCPUs (AMD EPYC).", "The learned potential PET-OMat, screening and relaxations of candidate slabs, 3 runs (at most 128 atoms): from 33 s (1 face) to 4.5 min (17 faces) on 16 vCPUs (AMD EPYC), summing to 5.7 min.", "r²SCAN relaxation in a fixed cell, 8 runs (6 k-points, cell with vacuum): from 22 s (72 atoms, 4 steps) to 52 s (72 atoms, 5 steps) on 16 vCPUs (AMD EPYC), summing to 4.4 min.", "r²SCAN single point, 13 runs (cell with vacuum): from 15 s (60 atoms, 4 k-points) to 78 s (72 atoms, 12 k-points) on 16 vCPUs (AMD EPYC), summing to 8.4 min.", "r²SCAN single point, 3 runs (12 atoms): from 9 s (60 k-points) to 14 s (96 k-points) on 4 vCPUs (AMD EPYC), summing to 35 s.", "r²SCAN single point with band energies, 4 runs (cell with vacuum): from 96 s to 2.8 min (both of those: 72 atoms, 12 k-points, bands at 22 k-points) on 16 vCPUs (AMD EPYC), summing to 8.0 min.", "r²SCAN single point with band energies (12 atoms, 36 k-points, bands at 1 k-point): 8 s on 4 vCPUs (AMD EPYC).", "HSE06 single point with band energies (12 atoms, 36 k-points, bands at 1 k-point): 15 s on 16 vCPUs (AMD EPYC).", "HSE06 single point, 4 runs (cell with vacuum): from 12 min (48 atoms, 6 k-points) to 66 min (60 atoms, 4 k-points) on 16 vCPUs (AMD EPYC), summing to 2.4 h.", "Together these used 46 vCPU-hours.", "These runs were for 4 cuts of its faces together."]}}